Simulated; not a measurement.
{"formula": "IrAu4Zn5", "space_group": "P4/mmm", "property": "Bader charges", "method": {"name": "r²SCAN, with Bader's analysis of the density", "program": "our DFT code", "known_error": "In our tests on over 100 crystals, our DFT code's and VASP's mean charges of an element differed by 0.01 e in the median, and by about 0.3 e at most, in perchlorates, where our DFT code's match a calculation with all the electrons."}, "notes": ["Sites are numbered by element in the order of the structure's list, and are given only where an element's atoms differ by 0.05 e or more.", "A Bader charge is not an oxidation state: in a salt it's usually smaller, and in an alloy it also counts how the atoms share the space.", "Our own script averages the atoms' charges, and gives any maximum of the density on a bond between two like atoms of a non-metal or metalloid to those atoms.", "Electrons between the atoms, as in an electride, count as an atom's unless the density has a maximum there.", "The values leave out spin–orbit coupling."], "values": {"mean_charges_e": {"Ir": -0.74, "Au": -0.59, "Zn": 0.62}, "charges_of_unlike_sites_e": {"Au1": -0.57, "Au2": -0.62}, "mean_basin_volumes_Å3": {"Ir": 18.4, "Au": 19.7, "Zn": 10.9}}, "structure": {"cell": {"a": 3.052, "c": 16.297}, "sites": [["Ir", "1a", 0, 0, 0], ["Au", "2g", 0, 0, 0.1921], ["Au", "2g", 0, 0, 0.3982], ["Zn", "1d", 0.5, 0.5, 0.5], ["Zn", "2h", 0.5, 0.5, 0.0887], ["Zn", "2h", 0.5, 0.5, 0.2949]], "relaxed_in": "r²SCAN", "starting_structure": "a calculated one from the Alexandria database"}, "ground_state": {"method": "r²SCAN", "program": "our DFT code", "energy_above_hull_meV_per_atom": 12, "magnetic_order": "none"}, "run_times": {"this_property": ["Our DFT code, r²SCAN single point with Bader charges (10 atoms, 576 k-points): 25 s on 4 vCPUs (AMD EPYC)."]}}